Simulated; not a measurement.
{"material": "Hf₅Ga₃ on ZnO(0001)", "family": "contacts to zinc oxide and gallium oxide", "design": {"semiconductor": "ZnO", "face": "(0001)", "contact": "Hf5Ga3"}, "name": "Hf₅Ga₃ on ZnO(0001)", "semiconductor": "ZnO", "semiconductor_face": "(0001)", "contact": "Hf5Ga3", "contact_structure": "relaxed from COD 1523286", "contact_space_group": "P6_3/mcm", "spin": "none, so any magnetic order is left out", "terminating_element": null, "segregated_element": null, "method": "Periodic cells of alternating semiconductor and contact, each with two interfaces and its own orientation of the contact, which takes the strain. The learned potential PET-MAD chose each cell's endings and arrangement. Our DFT code then relaxed all but the semiconductor's middle in r²SCAN (PAW, 480 eV). A barrier joins r²SCAN's Fermi level to the bulk's HSE06 band edges through the electrostatic potential in that middle, with spin–orbit coupling in the valence edge. It is the named face's, and the interface energy is the mean of that face's and the opposite one's. The interface energy is against the bulk semiconductor and the strained contact, whose strain energy is the learned potential's, at the chemical potentials given, which are in the middle of any range that is left free, and against the pure element for any added atoms. That with no reservoir has each cell at the potentials that favour it least, of those that the two crystals allow. A relaxation has settled once its forces are under 0.12 eV/Å and the next step promises under 0.03 eV, or once they are under 0.35 eV/Å and two steps have gained under 0.03 eV.", "check_against_measurements": {"summary": "This method failed its comparison with measurements on such contacts. Against published electron barriers of 28 contacts on ZnO and β-Ga₂O₃, it was 0.57 eV off (root mean square), and 0.28 eV too low on average. The difference between two contacts was 0.75 eV off, which is worse than the 0.25 eV of predicting none, as it makes barriers vary with the metal far more than measured ones do. Compounds and interface energies are unchecked. That comparison came before the search was made to favour stoichiometric faces, and a rerun of most of its cases was still worse than predicting none. The calculated gaps of ZnO and β-Ga₂O₃ are only 2.50 and 4.19 eV, against a measured 3.35 (as quoted in Allen's thesis, University of Canterbury, 2008) and 4.88 (as quoted by Mock et al., Physical Review B 96, 245205, 2017), so hole barriers are probably too low. So these values are this method's, and aren't known to be a real contact's.", "properties": {}}, "notes": ["on this polar face the barrier is rough, as the potential's slope in the semiconductor's middle is followed in a straight line to the face", "every interface is clean and at 0 K; the search lets the outer 3 to 4 Å of each crystal mix, which for a reactive metal can take up most or all of the contact, as that may be only 11 Å thick", "the search is short and can miss the lowest arrangement, and the barriers have no image lowering or band bending", "the k-mesh is shifted to leave out the zone's centre, so states at a band's very edge aren't sampled; a negative barrier means that the Fermi level lies in the band, and its size is rough", "VASP supplied the band edges' small steps from the k-mesh to the true extrema, and the spin–orbit shift", "in choosing the cells, any more or less O than a stoichiometric face has was priced at whichever end of the semiconductor's range of chemical potentials favours it least", "the search could add or remove outer atoms, so the element that meets the contact needn't be the one that usually ends this face"], "caution": "Some of these results are doubtful; see the notes after them.", "electron_barrier_eV": -0.41, "hole_barrier_eV": 2.91, "hse06_band_gap_eV": 2.5, "interface_energy_J_per_m2": -3.98, "interface_energy_with_no_reservoir_J_per_m2": -1.66, "values_are": "means over the cells", "cells_without_a_result": 0, "barrier_standard_error_eV": 0.27, "barrier_standard_error_is": "from the 0.27 eV by which such a contact's cells usually scatter", "chemical_potentials_against_the_elements_eV": {"Zn": -1.64, "O": -1.64, "Hf": -0.41, "Ga": -0.68}, "cells": [{"contact_face": "(11-20)", "contact_strains_percent": [-1.2, -6.0], "area_angstrom2": 72.7, "formula": "Ga19Hf39O75Zn64", "electron_barrier_eV": -0.41, "hole_barrier_eV": 2.91, "interface_energy_J_per_m2": -3.98, "rough_electron_barrier_at_the_opposite_face_eV": -0.09, "depth_of_the_deepest_atom_whose_bonding_differs_from_the_bulks_angstrom": 5.2, "k_mesh": [6, 2, 1], "largest_force_eV_per_angstrom": 0.068, "relaxation_settled": true, "thickest_mixed_layer_angstrom": 2.6, "contact_atoms": 58, "contact_atoms_over_3.6_angstrom_from_the_semiconductors": 28, "structure_from_the_learned_potential": {"lattice_angstrom": [[0.0, 5.61, 0.0], [-12.955, 0.0, 0.0], [5.799, 0.751, 37.501]], "species": ["Hf", "Hf", "Ga", "Ga", "Ga", "Hf", "Hf", "Ga", "Zn", "Hf", "Zn", "Hf", "O", "Hf", "Zn", "O", "Hf", "O", "O", "O", "O", "Hf", "O", "O", "O", "Hf", "Zn", "Zn", "Zn", "O", "Zn", "Zn", "O", "O", "O", "O", "O", "O", "O", "O", "Zn", "Zn", "Zn", "Zn", "Zn", "Zn", "Zn", "Zn", "O", "O", "O", "O", "O", "O", "O", "O", "Zn", "Zn", "Zn", "Zn", "Zn", "Zn", "Zn", "Zn", "O", "O", "O", "O", "O", "O", "O", "O", "Zn", "Zn", "Zn", "Zn", "Zn", "Zn", "Zn", "Zn", "O", "O", "O", "O", "O", "O", "O", "O", "Zn", "Zn", "Zn", "Zn", "Zn", "Zn", "Zn", "Zn", "O", "O", "O", "O", "O", "O", "O", "O", "Zn", "Zn", "Zn", "Zn", "Zn", "Zn", "Zn", "Zn", "O", "O", "O", "O", "O", "O", "O", "O", "Zn", "Zn", "Zn", "Zn", "Zn", "Zn", "Zn", "Zn", "Zn", "Zn", "Zn", "O", "Zn", "O", "O", "Zn", "Zn", "Zn", "O", "O", "O", "Zn", "Hf", "O", "O", "O", "O", "O", "O", "Hf", "Hf", "O", "O", "Hf", "Hf", "O", "Hf", "Hf", "O", "O", "Ga", "Hf", "Hf", "Ga", "Ga", "Hf", "Hf", "Ga", "Ga", "Ga", "Hf", "Hf", "Hf", "Hf", "Hf", "Hf", "Hf", "Hf", "Ga", "Ga", "Ga", "Hf", "Hf", "Ga", "Ga", "Ga", "Hf", "Hf", "Hf", "Hf", "Hf", "Hf", "Hf", "Hf", "Ga", "Ga", "Ga"], "cartesian_positions_angstrom": [[-11.05, 4.558, -15.412], [-4.455, 1.757, -15.04], [-0.81, 4.568, -14.964], [-8.406, 4.157, -14.705], [-4.383, 4.64, -14.264], [-12.542, 1.818, -14.287], [-9.365, 1.322, -14.135], [-6.646, 0.199, -13.777], [-12.631, 4.591, -12.847], [-2.12, 0.483, -13.027], [-10.363, 3.787, -13.043], [-6.19, 3.039, -12.797], [-0.816, 2.228, -12.668], [-2.845, 3.219, -12.563], [-4.748, 0.666, -12.206], [-9.33, 1.122, -12.148], [-8.158, 5.096, -11.527], [-4.707, 3.323, -11.392], [-7.457, 3.16, -11.079], [-9.874, 4.063, -11.032], [-1.548, 0.582, -10.94], [-0.237, 2.106, -10.497], [-12.712, 4.04, -10.814], [-2.235, 3.042, -10.563], [-11.31, 1.383, -10.519], [-9.386, 2.161, -10.334], [-4.761, 4.857, -10.168], [-6.173, 1.604, -10.071], [-3.453, 1.524, -10.089], [-7.988, 0.717, -10.047], [-11.277, 5.086, -10.056], [-1.515, 4.675, -9.86], [-0.105, 1.956, -8.408], [-9.716, 1.963, -8.311], [-4.848, 4.609, -8.251], [-6.396, 1.834, -8.156], [-3.25, 1.788, -8.164], [-11.329, 4.78, -8.159], [-8.121, 4.576, -8.054], [-1.598, 4.695, -7.98], [-11.359, 2.873, -7.588], [-6.533, 5.527, -7.556], [-9.616, 0.013, -7.518], [-4.834, 2.786, -7.478], [-1.698, 2.777, -7.469], [-8.001, 2.78, -7.465], [-12.932, 0.107, -7.465], [-3.312, 5.565, -7.434], [-9.726, 0.026, -5.558], [-11.351, 2.82, -5.641], [-6.471, -0.014, -5.575], [-8.098, 2.774, -5.52], [-3.248, -0.011, -5.507], [-4.85, 2.8, -5.538], [0.01, 0.038, -5.539], [-1.615, 2.8, -5.541], [-11.323, 4.682, -4.901], [0.016, 1.899, -4.876], [-8.099, 4.672, -4.91], [-9.738, 1.882, -4.893], [-4.883, 4.664, -4.88], [-6.472, 1.838, -4.892], [-1.609, 4.681, -4.891], [-3.241, 1.864, -4.876], [-11.336, 4.675, -2.929], [0.0, 1.87, -2.929], [-8.097, 4.675, -2.929], [-9.716, 1.87, -2.929], [-4.858, 4.675, -2.929], [-6.478, 1.87, -2.929], [-1.619, 4.675, -2.929], [-3.239, 1.87, -2.929], [-9.716, 0.0, -2.296], [-11.336, 2.805, -2.296], [-6.478, 0.0, -2.296], [-8.097, 2.805, -2.296], [-3.239, 0.0, -2.296], [-4.858, 2.805, -2.296], [0.0, 0.0, -2.296], [-1.619, 2.805, -2.296], [-9.716, 0.0, -0.316], [-11.336, 2.805, -0.316], [-6.478, 0.0, -0.316], [-8.097, 2.805, -0.316], [-3.239, 0.0, -0.316], [-4.858, 2.805, -0.316], [0.0, 0.0, -0.316], [-1.619, 2.805, -0.316], [-11.336, 4.675, 0.316], [0.0, 1.87, 0.316], [-8.097, 4.675, 0.316], [-9.716, 1.87, 0.316], [-4.858, 4.675, 0.316], [-6.478, 1.87, 0.316], [-1.619, 4.675, 0.316], [-3.239, 1.87, 0.316], [-11.336, 4.675, 2.296], [0.0, 1.87, 2.296], [-8.097, 4.675, 2.296], [-9.716, 1.87, 2.296], [-4.858, 4.675, 2.296], [-6.478, 1.87, 2.296], [-1.619, 4.675, 2.296], [-3.239, 1.87, 2.296], [-9.716, 0.0, 2.929], [-11.336, 2.805, 2.929], [-6.478, 0.0, 2.929], [-8.097, 2.805, 2.929], [-3.239, 0.0, 2.929], [-4.858, 2.805, 2.929], [0.0, 0.0, 2.929], [-1.619, 2.805, 2.929], [-9.742, -0.004, 4.945], [-11.292, 2.842, 4.911], [-6.477, -0.073, 4.925], [-8.134, 2.746, 4.942], [-3.227, 0.005, 4.914], [-4.861, 2.772, 4.95], [-0.024, 0.055, 4.953], [-1.587, 2.867, 4.91], [-11.384, 4.695, 5.567], [0.033, 1.972, 5.582], [-8.118, 4.632, 5.469], [-9.753, 1.845, 5.658], [-4.822, 4.659, 5.513], [-6.49, 1.802, 5.462], [-1.636, 4.716, 5.649], [-3.187, 1.874, 5.48], [-0.627, 0.653, 7.557], [-11.494, 2.282, 7.748], [-1.725, 3.373, 7.827], [-8.157, 4.541, 7.519], [-8.334, 2.6, 7.781], [-3.128, 1.954, 7.51], [-11.345, 4.617, 7.613], [-9.613, 0.247, 7.822], [-6.482, 5.401, 8.062], [-4.914, 2.682, 7.877], [-4.76, 4.636, 7.541], [-6.576, 1.707, 7.486], [-0.607, 3.591, 9.393], [-3.078, 5.643, 8.1], [-11.904, 4.794, 9.557], [-11.173, 2.832, 9.815], [-10.234, 0.267, 9.784], [-5.073, 2.279, 9.827], [-6.191, 4.971, 10.103], [-7.905, 2.625, 10.351], [-3.276, 5.506, 10.148], [-4.305, 3.905, 10.793], [-6.4, 1.228, 10.902], [-2.486, 2.789, 10.921], [-0.286, 0.52, 10.588], [-9.732, 1.867, 10.919], [-0.263, 2.477, 11.006], [-8.414, 0.275, 11.573], [-3.096, 1.084, 11.77], [-7.409, 4.114, 11.819], [-11.871, 4.1, 11.901], [-11.385, 1.263, 12.197], [-5.226, 2.532, 12.987], [-0.181, -0.095, 12.836], [-10.062, 5.193, 12.953], [-8.915, 2.631, 13.623], [-1.326, 2.489, 13.654], [-11.607, 2.534, 13.936], [-5.184, -0.292, 13.831], [-2.57, 5.189, 14.208], [-7.705, 5.2, 14.488], [-11.659, 5.306, 15.122], [-6.661, 2.5, 15.258], [-3.67, 2.418, 15.21], [-0.898, 3.883, 16.008], [-9.438, 1.099, 15.93], [-9.502, 3.897, 16.073], [-0.882, 1.07, 16.024], [-6.668, 5.309, 16.984], [-3.649, 5.24, 16.89], [-11.655, 2.462, 16.966], [-2.56, 2.425, 17.743], [-7.776, 2.489, 17.744], [-11.66, 5.288, 18.05], [-5.163, 2.488, 18.174], [-9.055, 5.348, 18.448], [-1.303, 5.278, 18.474], [-5.146, 5.342, 19.218], [-0.188, 2.456, 19.274], [-10.144, 2.54, 19.247], [-7.348, 3.922, 20.182], [-2.912, 1.041, 20.285], [-2.998, 3.855, 20.14], [-7.398, 1.116, 20.187], [-0.207, 5.294, 21.049], [-10.194, 5.379, 20.944], [-5.149, 2.463, 21.077], [-9.104, 2.579, 21.813], [-1.24, 2.694, 21.862]]}, "structure_relaxed_in_r2scan": {"lattice_angstrom": [[0.0, 5.61, 0.0], [-12.955, 0.0, 0.0], [5.856, 0.843, 37.433]], "species": ["Hf", "Hf", "Ga", "Ga", "Ga", "Hf", "Hf", "Ga", "Zn", "Hf", "Zn", "Hf", "O", "Hf", "Zn", "O", "Hf", "O", "O", "O", "O", "Hf", "O", "O", "O", "Hf", "Zn", "Zn", "Zn", "O", "Zn", "Zn", "O", "O", "O", "O", "O", "O", "O", "O", "Zn", "Zn", "Zn", "Zn", "Zn", "Zn", "Zn", "Zn", "O", "O", "O", "O", "O", "O", "O", "O", "Zn", "Zn", "Zn", "Zn", "Zn", "Zn", "Zn", "Zn", "O", "O", "O", "O", "O", "O", "O", "O", "Zn", "Zn", "Zn", "Zn", "Zn", "Zn", "Zn", "Zn", "O", "O", "O", "O", "O", "O", "O", "O", "Zn", "Zn", "Zn", "Zn", "Zn", "Zn", "Zn", "Zn", "O", "O", "O", "O", "O", "O", "O", "O", "Zn", "Zn", "Zn", "Zn", "Zn", "Zn", "Zn", "Zn", "O", "O", "O", "O", "O", "O", "O", "O", "Zn", "Zn", "Zn", "Zn", "Zn", "Zn", "Zn", "Zn", "Zn", "Zn", "Zn", "O", "Zn", "O", "O", "Zn", "Zn", "Zn", "O", "O", "O", "Zn", "Hf", "O", "O", "O", "O", "O", "O", "Hf", "Hf", "O", "O", "Hf", "Hf", "O", "Hf", "Hf", "O", "O", "Ga", "Hf", "Hf", "Ga", "Ga", "Hf", "Hf", "Ga", "Ga", "Ga", "Hf", "Hf", "Hf", "Hf", "Hf", "Hf", "Hf", "Hf", "Ga", "Ga", "Ga", "Hf", "Hf", "Ga", "Ga", "Ga", "Hf", "Hf", "Hf", "Hf", "Hf", "Hf", "Hf", "Hf", "Ga", "Ga", "Ga"], "cartesian_positions_angstrom": [[-11.11, 4.49, -15.365], [-4.525, 1.725, -15.041], [-0.895, 4.519, -14.898], [-8.44, 4.146, -14.687], [-4.378, 4.639, -14.208], [-12.626, 1.754, -14.236], [-9.424, 1.332, -14.092], [-6.723, 0.198, -13.833], [-12.612, 4.686, -12.811], [-2.205, 0.456, -12.955], [-10.387, 3.78, -12.976], [-6.192, 3.056, -12.813], [-0.86, 2.223, -12.592], [-2.844, 3.197, -12.447], [-4.855, 0.653, -12.21], [-9.353, 1.079, -12.1], [-8.126, 5.082, -11.521], [-4.714, 3.224, -11.263], [-7.483, 3.121, -11.073], [-9.863, 4.047, -10.986], [-1.569, 0.582, -10.851], [-0.231, 2.102, -10.514], [-12.704, 4.048, -10.773], [-2.21, 3.044, -10.479], [-11.316, 1.369, -10.457], [-9.384, 2.128, -10.337], [-4.812, 4.863, -10.195], [-6.214, 1.583, -10.146], [-3.448, 1.483, -10.124], [-8.029, 0.666, -9.985], [-11.251, 5.07, -10.033], [-1.473, 4.669, -9.804], [-0.096, 1.961, -8.377], [-9.706, 1.977, -8.275], [-4.84, 4.624, -8.245], [-6.389, 1.845, -8.186], [-3.258, 1.782, -8.166], [-11.325, 4.795, -8.117], [-8.104, 4.59, -7.93], [-1.586, 4.703, -7.919], [-11.359, 2.876, -7.596], [-6.504, 5.559, -7.571], [-9.613, 0.042, -7.518], [-4.832, 2.794, -7.516], [-1.704, 2.77, -7.486], [-7.989, 2.767, -7.467], [-12.925, 0.131, -7.454], [-3.312, 5.574, -7.435], [-9.722, 0.031, -5.535], [-11.347, 2.821, -5.63], [-6.455, -0.004, -5.56], [-8.088, 2.768, -5.499], [-3.246, -0.01, -5.492], [-4.846, 2.803, -5.548], [0.017, 0.04, -5.515], [-1.616, 2.795, -5.534], [-11.315, 4.683, -4.909], [0.017, 1.906, -4.882], [-8.087, 4.674, -4.939], [-9.732, 1.888, -4.9], [-4.877, 4.662, -4.889], [-6.458, 1.844, -4.898], [-1.606, 4.678, -4.906], [-3.244, 1.868, -4.887], [-11.336, 4.675, -2.929], [0.0, 1.87, -2.929], [-8.097, 4.675, -2.929], [-9.716, 1.87, -2.929], [-4.858, 4.675, -2.929], [-6.478, 1.87, -2.929], [-1.619, 4.675, -2.929], [-3.239, 1.87, -2.929], [-9.716, 0.0, -2.296], [-11.336, 2.805, -2.296], [-6.478, 0.0, -2.296], [-8.097, 2.805, -2.296], [-3.239, 0.0, -2.296], [-4.858, 2.805, -2.296], [0.0, 0.0, -2.296], [-1.619, 2.805, -2.296], [-9.716, 0.0, -0.316], [-11.336, 2.805, -0.316], [-6.478, 0.0, -0.316], [-8.097, 2.805, -0.316], [-3.239, 0.0, -0.316], [-4.858, 2.805, -0.316], [0.0, 0.0, -0.316], [-1.619, 2.805, -0.316], [-11.336, 4.675, 0.316], [0.0, 1.87, 0.316], [-8.097, 4.675, 0.316], [-9.716, 1.87, 0.316], [-4.858, 4.675, 0.316], [-6.478, 1.87, 0.316], [-1.619, 4.675, 0.316], [-3.239, 1.87, 0.316], [-11.336, 4.675, 2.296], [0.0, 1.87, 2.296], [-8.097, 4.675, 2.296], [-9.716, 1.87, 2.296], [-4.858, 4.675, 2.296], [-6.478, 1.87, 2.296], [-1.619, 4.675, 2.296], [-3.239, 1.87, 2.296], [-9.716, 0.0, 2.929], [-11.336, 2.805, 2.929], [-6.478, 0.0, 2.929], [-8.097, 2.805, 2.929], [-3.239, 0.0, 2.929], [-4.858, 2.805, 2.929], [0.0, 0.0, 2.929], [-1.619, 2.805, 2.929], [-9.741, -0.02, 4.933], [-11.268, 2.828, 4.894], [-6.472, -0.1, 4.906], [-8.125, 2.735, 4.92], [-3.226, -0.014, 4.896], [-4.867, 2.756, 4.93], [-0.021, 0.072, 4.954], [-1.611, 2.84, 4.85], [-11.397, 4.683, 5.587], [0.022, 2.009, 5.616], [-8.118, 4.619, 5.504], [-9.746, 1.827, 5.677], [-4.807, 4.642, 5.548], [-6.488, 1.777, 5.472], [-1.626, 4.692, 5.655], [-3.182, 1.857, 5.498], [-0.536, 0.623, 7.695], [-11.654, 2.47, 7.835], [-1.639, 3.295, 7.724], [-8.148, 4.506, 7.529], [-8.303, 2.555, 7.801], [-3.126, 1.902, 7.501], [-11.306, 4.559, 7.594], [-9.628, 0.239, 7.828], [-6.462, 5.355, 8.128], [-4.899, 2.643, 7.889], [-4.742, 4.606, 7.548], [-6.557, 1.656, 7.468], [-0.575, 3.55, 9.339], [-3.023, 5.626, 8.156], [-11.971, 4.896, 9.582], [-11.142, 2.895, 9.778], [-10.285, 0.338, 9.727], [-5.123, 2.309, 9.804], [-6.17, 4.994, 10.144], [-7.91, 2.666, 10.37], [-3.303, 5.507, 10.167], [-4.28, 3.861, 10.792], [-6.41, 1.254, 10.936], [-2.449, 2.751, 10.91], [-0.404, 0.522, 10.754], [-9.723, 1.886, 10.911], [-0.242, 2.496, 11.006], [-8.448, 0.277, 11.479], [-3.014, 1.047, 11.806], [-7.374, 4.15, 11.852], [-11.86, 4.166, 11.835], [-11.442, 1.359, 12.182], [-5.206, 2.584, 12.968], [-0.191, -0.094, 12.874], [-10.089, 5.226, 12.924], [-8.912, 2.625, 13.61], [-1.31, 2.574, 13.654], [-11.59, 2.548, 13.942], [-5.15, -0.235, 13.88], [-2.545, 5.261, 14.224], [-7.711, 5.272, 14.402], [-11.656, 5.327, 15.126], [-6.678, 2.571, 15.212], [-3.652, 2.463, 15.201], [-0.921, 3.931, 16.018], [-9.437, 1.141, 15.912], [-9.469, 3.943, 16.041], [-0.875, 1.11, 16.005], [-6.687, 5.369, 16.95], [-3.63, 5.278, 16.879], [-11.65, 2.52, 16.964], [-2.553, 2.436, 17.747], [-7.768, 2.516, 17.73], [-11.648, 5.328, 18.015], [-5.159, 2.551, 18.148], [-9.035, 5.373, 18.421], [-1.292, 5.378, 18.45], [-5.135, 5.404, 19.193], [-0.198, 2.486, 19.261], [-10.127, 2.586, 19.243], [-7.308, 3.958, 20.175], [-2.882, 1.098, 20.335], [-2.98, 3.914, 20.067], [-7.404, 1.165, 20.196], [-0.186, 5.312, 21.023], [-10.176, 5.451, 20.903], [-5.128, 2.511, 21.063], [-9.1, 2.655, 21.818], [-1.254, 2.811, 21.862]]}}], "notes_on_the_results": {"notes": ["in cell 1 one or more of the contact's atoms have at least four O neighbours, as in their oxide, which the mixed layer's thickness can miss; the barrier is that of this reacted interface", "in cell 1 the two interfaces together hold much more O than the semiconductor's formula gives, as the search could add and remove atoms; a real contact with less O to draw on could have another barrier", "at electron barriers under 0.37 eV the Fermi level is inside r²SCAN's own conduction band, whose electrons may hold the barrier up", "in its cell the two crystals have mixed, so the interface isn't abrupt: the barrier there is that of the mixed layer found, and not of the contact's own crystal and face, and the interface energy includes the heat of that reaction, as far as this thin cell and short search let it go", "the search could add or remove atoms at the chemical potentials given, as if from a reservoir, and the interface energy includes what that gained; had the two crystals been their only source, with pure elements left over, the same cells would give −1.66 J/m², or less if those elements reacted in turn"]}, "run_times": ["structure search with the learned potential PET-MAD (197 atoms): 906 s on 16 vCPUs (AMD EPYC).", "r²SCAN relaxation in our DFT code (197 atoms): 498 s on 16 vCPUs (AMD EPYC).", "r²SCAN single point in our DFT code (197 atoms): 1,442 s on 16 vCPUs (AMD EPYC)."]}